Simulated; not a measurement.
{"step": "RhO(CH2CHCH2)* → RhO* + CH2CHCH2*", "face": "Rh(211)", "about": "Part of a network of reactions for the thermal atomic layer deposition of Rh on itself. The slab was cut from the crystal at rev-vdW-DF2's lattice (a = 3.811 Å), and is 8.4 Å thick, with its lowest 50% of atoms held. It has (111) terraces three atoms wide, between (100) steps. In rev-vdW-DF2's tests of this slab with Cl, CO and an adatom, a finer k-mesh than the energies' moved an energy of adsorption by up to 0.02 eV (1.3%), a wider cell (where the site was the same) by 0.006 eV (0.4%), and more held layers by 0.03 eV (1.7%), where the percentages are of those energies' mean size. The clean slab has no moment in rev-vdW-DF2, but r²SCAN+rVV10 has a magnetic state that is 2 meV an atom lower, which isn't used.", "method": "Plane-wave PAW DFT in our DFT code. rev-vdW-DF2 made the structures and vibrations, from starts that learned potentials proposed, and r²SCAN+rVV10, optB88-vdW and RPBE are single points on those structures. optB88-vdW is close kin to rev-vdW-DF2, so their agreement shows little, and RPBE has no dispersion, so it binds large fragments too weakly. A star marks what is adsorbed. Each fragment is alone in its cell on a clean face, where a film that grows is crowded and rough. Energies are electronic, with no zero-point energy unless they say so. The slab is Rh72, with its lowest 36 atoms held, in a cell of 1.07 nm² by 25 Å, with a dipole correction. Its k-mesh is 2×2 shifted for structures and 3×3 for energies, which are extrapolated from a Gaussian smearing of 0.2 eV. Each energy had a search for lower electronic states. rev-vdW-DF2's also tested for a magnet, and the other methods have spin only where it found one. Wavenumbers are with the slab held still, so by the reduced mass the stretch of a bond to one of its atoms is too low, by up to about half where that atom is much the lighter. Reactants and products are each at their lowest found, and apart, from runs that aren't among those timed here. Atoms count as bonded within 1.22 times the sum of their covalent radii plus 0.1 Å, and hollows of different stacking aren't told apart.", "search": "The learned potential PET-MAD began 32 scans, and refined the lowest, which it also tried at 24 other places. Another learned potential climbed from 32 copies of the lowest tops. DFT tried 3 of the lowest paths, and a lower one may exist. Moves between sites and conformers are taken to be faster than the step. One calculator jumped between all these structures, which is the likely cause of any warning on its trajectory's energy.", "known_errors": ["Against 15 barriers of small molecules on Ru, Rh, Ir and NiAl, derived from measurements (three are those of functionals that match molecular beams, one of them RPBE), the mean absolute error was 0.41 eV (46% of the mean size) in rev-vdW-DF2, 0.50 (55%) in r²SCAN+rVV10, 0.35 (39%) in optB88-vdW and 0.16 (18%) in RPBE. On average rev-vdW-DF2 put the 7 from the gas 0.56 eV (77%) too low, the 5 splittings on the surface 0.29 eV (31%) too low and the 3 recombinations 0.28 eV (22%) too high. In rev-vdW-DF2, 29 differences between them of over 0.2 eV (0.87 on average) were 58% off, and 86% had the right sign. So rev-vdW-DF2 missed our pass mark (0.2 eV and 25%, with differences under 50% off and 85% right in sign). RPBE met it. Trends between faces are barely tested. No measured case had a halogen, a precursor or a large ligand, or was on Mo or a silicide.", "In all 26 whole reactions that were checked against tabulated enthalpies (of metal halides, carbonyls and RuO₄), all four methods put the way from the gaseous precursor to the film too far uphill, by a mean 1.6 to 1.9 eV a molecule (47% to 57% of the mean size). Their spread doesn't show this error, and how it's shared among the steps is unknown.", "A random 162 steps were searched again on PET-MAD alone, about three times as hard and from another seed. In rev-vdW-DF2 its top was over 0.1 eV lower (about 14% of a typical barrier) in 24, and that much higher in 11. Only 10 of the lower ones were converged saddles that lead to the products, and those were at most 0.5 eV lower.", "As a test of the program alone, VASP made r²SCAN+rVV10 single points on the same structures for 1099 steps of smaller fragments without spin. Its barriers differed from our DFT code's by a mean 0.004 eV (0.6% of their mean size), and by at most 0.03."], "outcome": "The top is a saddle that was converged on DFT's forces, with a negative curvature along its mode. DFT relaxations from its two sides gave the structures before and after it. Those could stop at 0.05 eV/Å, so either may be a shelf and no true minimum.", "top_above_the_reactants_eV": {"rev-vdW-DF2": 0.17, "r²SCAN+rVV10": 0.23, "optB88-vdW": 0.14, "RPBE": 0.1, "range": "0.13 eV, 81% of their mean size (0.09 eV without RPBE)"}, "reaction_energy_eV": {"rev-vdW-DF2": -0.41, "r²SCAN+rVV10": -0.36, "optB88-vdW": -0.51, "RPBE": -0.65, "range": "0.29 eV, 60% of their mean size (0.15 eV without RPBE)", "signs": "agree"}, "rates": {"about": "By transition-state theory, at kT/h over the highest in free energy of the top and the two sides, with no tunnelling, diffusion or count of equivalent paths. Where two fragments meet, a constant is per site, and is to be multiplied by both coverages. The adsorbate's atoms vibrate harmonically on a rigid slab, with imaginary modes and those under 50 cm⁻¹ raised to that, which understates the entropy of what is loosely bound.", "°C": [200, 300, 400], "forward": {"rev-vdW-DF2_zero_point_change_to_the_top_eV": 0.0, "rev-vdW-DF2_prefactor_over_the_top_at_300_°C_per_s": "6.0e+12", "log10_rate_constant_per_s": {"rev-vdW-DF2": [10.8, 11.2, 11.5], "r²SCAN+rVV10": [10.3, 10.7, 11.1], "optB88-vdW": [11.2, 11.5, 11.7], "RPBE": [11.6, 11.9, 12.0], "range": [1.3, 1.2, 0.9], "range_without_RPBE": [0.9, 0.8, 0.6]}}, "backward": {"rev-vdW-DF2_zero_point_change_to_the_top_eV": -0.05, "rev-vdW-DF2_prefactor_over_the_top_at_300_°C_per_s": "1.1e+12", "log10_rate_constant_per_s": {"rev-vdW-DF2": [6.3, 7.3, 8.0], "r²SCAN+rVV10": [6.3, 7.3, 8.0], "optB88-vdW": [5.7, 6.8, 7.6], "RPBE": [4.6, 5.9, 6.8], "range": [1.7, 1.4, 1.2], "range_without_RPBE": [0.6, 0.5, 0.4]}}}, "in_rev-vdW-DF2": {"apart": {"RhO(CH2CHCH2)*": "Rh to 5 Rh; C to 2 Rh; H to 1 Rh; C to 1 Rh (×2); O to 2 Rh", "RhO*": "Rh to 5 Rh; O to 2 Rh", "CH2CHCH2*": "C to 1 Rh (×2); C to 2 Rh"}, "along_the_path": {"before": {"eV_against_the_top_on_the_structures_mesh": -0.11, "parting_Rh1–C7_Å": 2.44, "bonded": "Rh to 5 Rh; C to 1 Rh (×3); O to 2 Rh"}, "top": {"eV_against_the_top_on_the_structures_mesh": 0.0, "parting_Rh1–C7_Å": 3.38, "bonded": "Rh to 5 Rh; C to 1 Rh (×2); C to 2 Rh; H to 1 Rh; O to 2 Rh"}, "after": {"eV_against_the_top_on_the_structures_mesh": -0.61, "parting_Rh1–C7_Å": 5.62, "bonded": "Rh to 5 Rh; C to 1 Rh (×2); C to 2 Rh; O to 2 Rh"}}, "at_the_top": {"bonds_to_the_slab_Å": {"Rh1–Rh(s)": [2.55, 2.56, 2.6, 2.61, 2.62], "C2–Rh(s)": [2.14], "C5–Rh(s)": [2.16], "C7–Rh(s)": [2.25, 2.35], "H8–Rh(s)": [1.96], "O10–Rh(s)": [2.0, 2.0]}, "own_bonds_Å": {"C2–C5": 1.42, "C5–C7": 1.46, "C7–H8": 1.15, "Rh1–O10": 1.99}, "bader_charge_e": -0.69, "bader_charges_e": {"Rh1": 0.23, "C2": -0.1, "C5": -0.07, "C7": -0.19, "O10": -0.77}, "work_function_eV": {"clean": 5.15, "with_it": 4.81}, "d_band_centre_of_the_bonded_atoms_when_clean_eV": -1.71, "largest_move_of_a_slab_atom_Å": 0.22, "wavenumbers_cm-1": "77i 96 117 127 160 165 308 320 345 352 400 455 521 558 702 866 899 907 941 1035 1110 1192 1331 1375 1450 2462 2934 3015 3045 3105", "structure_Å": "Rh1 0.00 0.00 0.74; C2 4.20 3.13 2.10; H3 4.08 4.22 2.14; H4 5.12 2.74 2.54; C5 3.07 2.29 2.00; H6 3.16 1.24 2.31; C7 1.74 2.76 1.62; H8 1.55 3.85 1.91; H9 0.89 2.18 2.01; O10 -1.15 -1.41 1.54; Rh(s) -0.97 1.00 -1.42; Rh(s) 1.17 -0.74 -1.41; Rh(s) 1.44 1.80 -0.50; Rh(s) -0.28 -2.51 0.10; Rh(s) -2.40 -0.78 0.10; Rh(s) 3.94 2.60 0.04; Rh(s) 1.74 4.35 0.03"}}, "run_times": ["a search for a fragment's poses with the learned potential PET-MAD (82 atoms): 625 s on 16 vCPUs (AMD EPYC).", "a search for a step's saddles with the learned potential PET-MAD (82 atoms): 1,000 s on 16 vCPUs (Intel Xeon).", "rev-vdW-DF2 search for a saddle and its ends in our DFT code, with the learned potential PET-MAD choosing the steps, 2 runs (82 atoms): 615 to 1,127 s each on 16 vCPUs (AMD EPYC, Intel Xeon).", "rev-vdW-DF2 relaxation of a slab in our DFT code (72 atoms): 34 s on 16 vCPUs (AMD EPYC).", "rev-vdW-DF2 single point on a slab in our DFT code, with a search for lower electronic states, 3 runs (72 to 82 atoms): 25 to 363 s each on 16 vCPUs (AMD EPYC).", "r²SCAN+rVV10 single point on a slab in our DFT code, with a search for lower electronic states, 2 runs (72 to 82 atoms): 122 to 392 s each on 16 vCPUs (AMD EPYC, Intel Xeon).", "optB88-vdW single point on a slab in our DFT code, with a search for lower electronic states, 2 runs (72 to 82 atoms): 38 to 135 s each on 16 vCPUs (AMD EPYC).", "RPBE single point on a slab in our DFT code, with a search for lower electronic states, 2 runs (72 to 82 atoms): 29 to 52 s each on 16 vCPUs (AMD EPYC).", "searches for saddles and their ends with a learned potential, and not DFT (82 atoms): 37 s on one shared H100.", "rev-vdW-DF2 force constants of an adsorbate by finite differences in our DFT code, 2 runs (82 atoms): 489 to 1,019 s each on 16 vCPUs (AMD EPYC, Intel Xeon)."]}